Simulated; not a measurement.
{"formula": "Fe5O2F8", "space_group": "P2_1", "property": "refractive index and optical absorption", "method": {"name": "r²SCAN+U by independent particles, moved to HSE06's gap, without excitons, local fields, phonons or spin–orbit coupling", "program": "dft", "known_error": "We have no test on magnets, and in our tests on 54 other crystals with direct gaps over 1.2 eV, it missed the refractive index measured below the gap by 3% on average."}, "notes": ["In a magnet one shift for all transitions is crude, and those within an ion's own shell, which colour many such crystals, are missing.", "The onsets share the error of HSE06's gap. In our tests on 44 magnetic insulators of 3d metals, HSE06 missed the measured gap, mostly an edge of absorption, by 0.7 eV on average, and was usually too wide.", "Coordinates of k are in the reciprocal axes of the conventional cell.", "The remaining notes are on the crystal's structure and ground state.", "In our tests on five chlorides and bromides, the gap in r²SCAN with a U was up to 1.5 eV too narrow. We have tested no fluoride, whose gap may be several eV too narrow.", "r²SCAN+U can choose the wrong magnetic order, or give one to a crystal that really has none."], "caution": "Some of these results are doubtful; see the notes after them.", "values": {"refractive_index_at_long_wavelengths": 1.79, "electronic_permittivity": 3.2, "refractive_index_at_589_nm": 1.84, "refractive_index_at_589_nm_by_polarisation": {"along b": 1.82, "at 20° from a": 1.82, "at 37° from c": 1.89}, "birefringence_at_long_wavelengths": 0.076, "birefringence_at_589_nm": 0.079, "abbe_number": null, "onset_of_direct_absorption_at_1_per_μm_eV": 1.6, "onset_above_band_gap_eV": 0.25, "onset_of_direct_absorption_at_10_per_μm_eV": 2.89, "direct_absorption_at_589_nm_per_μm": 0.47, "efficiency_of_an_ideal_solar_cell_0.5_μm_thick_by_direct_absorption_percent": 12.8}, "structure": {"cell": {"a": 7.902, "b": 4.706, "c": 9.896, "beta": 107.33}, "sites": [["Fe", "2a", 0.0394, 0, 0.163], ["Fe", "2a", 0.156, 0.4341, 0.4472], ["Fe", "2a", 0.251, 0.9388, 0.755], ["Fe", "2a", 0.3364, 0.474, 0.0404], ["Fe", "2a", 0.4309, 0.9642, 0.3477], ["O", "2a", 0.1848, 0.6695, 0.8614], ["O", "2a", 0.1951, 0.163, 0.3184], ["F", "2a", 0.0299, 0.1708, 0.7283], ["F", "2a", 0.0941, 0.246, 0.0133], ["F", "2a", 0.1109, 0.7663, 0.5691], ["F", "2a", 0.2631, 0.7557, 0.1617], ["F", "2a", 0.32, 0.2493, 0.6412], ["F", "2a", 0.3967, 0.6482, 0.4715], ["F", "2a", 0.4056, 0.1583, 0.9264], ["F", "2a", 0.4894, 0.7681, 0.7738]], "relaxed_in": "r²SCAN+U (U = 2.5 eV on Fe)", "starting_structure": "a calculated one from the Materials Project"}, "ground_state": {"method": "r²SCAN+U", "program": "dft", "energy_above_hull_meV_per_atom": 37, "magnetic_order": "antiferromagnetic"}, "notes_on_the_results": {"notes": ["Every transition is moved up by 0.56 eV, which makes the least direct gap 1.37 eV, as in HSE06. The band gap in HSE06 is 1.35 eV, and without phonons nothing is absorbed between the two.", "The transition across r²SCAN+U's least direct gap, at the zone-boundary point k = (0, 0.5, 0.5), is forbidden or nearly so: its Kane energy 2|p|²/m is under 0.01 eV. No transition at that point up to 3.0 eV higher has a mean Kane energy of 1 eV.", "Some polarisation reaches 1 per μm at 1.54 eV, but from 2.22 to 2.60 eV none does, and only at 2.67 eV do they all. The first polarisation lies nearly perpendicular to the ab plane and the last at 26° from c, 51° apart. In between, the strongest absorption falls back to 0.01 per μm, at 1.72 eV.", "Up to 8 eV, the mean ε₂, smoothed by 0.1 eV, has 6 peaks, of which the lowest in energy and the most prominent are 0.20 at 1.6 eV, 2.7 at 4.2 eV, 1.3 at 5.4 eV and 1.8 at 7.1 eV.", "Light of 589 nm lies above the direct gap, so the index there is the real part of a complex one, which we haven't tested and which can change fast with the wavelength. The mean index rises by 0.1663 from 656 to 486 nm, for an Abbe number of 5.1, which doesn't count, since the crystal absorbs at or near those wavelengths.", "Sunlight (AM1.5G) offers 34.7 mA/cm² above the band gap of 1.35 eV, of which a film 500 nm thick on a mirror, with no reflection at its front, absorbs 13.5. With only the radiative loss of a perfect absorber with that gap, a film's efficiency would be 12.8%.", "A weaker band lies below the main absorption, and the onset at 1 per μm may be either's."]}, "run_times": {"this_property": ["HSE06 single point with band energies (30 atoms, 30 k-points, bands at 7 k-points, spin-polarised): 4.5 min on 16 vCPUs (AMD EPYC).", "r²SCAN+U single point with independent-particle optics (30 atoms, 120 k-points, 60-point k-mesh for the optics, 279 bands, k·p interpolation between the k-points, spin-polarised): 3.5 min on 16 vCPUs (AMD EPYC).", "r²SCAN+U single point with independent-particle optics (30 atoms, 120 k-points, 1 k-point for the optics, 88 empty bands, spin-polarised): 10 min on 16 vCPUs (AMD EPYC).", "Together these used 4.9 vCPU-hours."]}}